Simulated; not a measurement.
{"fragment": "SiH3SiHSiH3", "formula": "Si3H7", "covered_by": "CO*, 10 in the cell, or 8.6 a nm²", "face": "NiSi(111)", "about": "Part of a network of reactions for the thermal atomic layer deposition of NiSi on itself. The slab was cut from the crystal at rev-vdW-DF2's lattice (a = 5.156, b = 3.364, c = 5.600 Å), and is 8.2 Å thick, with its lowest 57% of atoms held and Ni and Si outermost. In rev-vdW-DF2 it had the lowest surface energy, by only 1 to 3%, of 39 endings of 9 low-index faces that aren't polar, each in its smallest cell, at chemical potentials midway between those of the film's equilibria with its two neighbouring solids. In rev-vdW-DF2's tests of this slab with Cl, CO and an adatom, a finer k-mesh than the energies' moved an energy of adsorption by up to 0.01 eV (0.8%), a wider cell (where the site was the same) by 0.009 eV (0.7%), and more held layers by 0.03 eV (2.3%), where the percentages are of those energies' mean size.", "method": "Plane-wave PAW DFT in our DFT code. rev-vdW-DF2 made the structures and vibrations, from starts that learned potentials proposed, and r²SCAN+rVV10, optB88-vdW and RPBE are single points on those structures. optB88-vdW is close kin to rev-vdW-DF2, so their agreement shows little. RPBE has no dispersion, so it binds large fragments too weakly, to the slab and to each other. A star marks what is adsorbed. Energies are electronic, with no zero-point energy unless they say so. PET-MAD ran with D3 dispersion. The slab is Ni42Si48, with its lowest 51 atoms held, in a cell of 1.16 nm² by 27.5 Å, with a dipole correction. Its k-mesh is 2×2 shifted for structures and 3×3 shifted for energies, which are extrapolated from a Gaussian smearing of 0.2 eV. Each energy had a search for lower electronic states. rev-vdW-DF2's also tested for a magnet, and the other methods have spin only where it found one. In a bond or a structure the slab's atoms are marked (s) and the layer's (l), and z is from the slab's highest atom under the layer alone. Atoms count as bonded within 1.22 times the sum of their covalent radii plus 0.1 Å, and hollows of different stacking aren't told apart. Wavenumbers are with the slab held still, so by the reduced mass the stretch of a bond to one of its atoms is too low, by up to about half where that atom is much the lighter. The layer is held still too, so the stretch of a heavy atom's bond to one of its light atoms can be several times too low. The layer's copies are spectators, and whatever the equation names is added to them. Every structure has that same count, which stay whole on the slab but are arranged anew, and its energy is taken against the layer alone, as its own search arranged it, which needn't be the lowest way. What is added can squeeze the spectators into the rest of a small cell, which can cost more than on a wide face at this coverage. Only a metal atom that is added, bare or in a complex, may bond to spectators, and not if one of its ligands is their like. Any other bond to one counts as another species, and so as another step. Whether such a layer would form, or last at a process's temperature, isn't tested here.", "the_layer_alone_in_rev-vdW-DF2": {"copies_by_their_bonds": {"C to 1 Ni": 6, "C to 2 Si": 2, "C to 1 Ni and 3 Si; O to 1 Si": 2}, "it_rebuilds_the_face": "It moves atoms of the slab by up to about 0.8 Å."}, "known_errors": ["Against 9 binding energies of H, O and small molecules on Ru, Rh and Ir, derived from measurements, the mean absolute error was 0.33 eV (29% of the mean size) in rev-vdW-DF2, 0.49 (43%) in r²SCAN+rVV10, 0.33 (29%) in optB88-vdW and 0.29 (25%) in RPBE. In rev-vdW-DF2, all of them were too strong. RPBE's error is mostly that of NH₃ and two alkanes, which it binds too weakly or not at all. In rev-vdW-DF2, 7 differences between them of over 0.2 eV (0.61 on average) were 25% off, and 100% had the right sign. So rev-vdW-DF2 missed our pass mark (0.2 eV and 25%, with differences under 50% off and 85% right in sign). Trends between faces are barely tested. No measured case had a halogen, a precursor or a large ligand, or was on Mo or a compound.", "That check is of clean faces. Among spectators only two values were checked, water's binding among O on Ru and CO's barrier to burning among O on Rh (with 0.44 of a layer, against the measured 0.5), and the mean absolute error was 0.18 eV (20% of the mean size) in rev-vdW-DF2, 0.33 (37%) in r²SCAN+rVV10, 0.18 (21%) in optB88-vdW and 0.27 (30%) in RPBE. These are too few for a pass.", "A lower arrangement may exist. A fragment that is no step's reactant has seldom had such a start.", "Of 161 random states and tops on covered faces, a search twice as long from another seed found one lower by over 0.1 eV for 29 (18%), by 1.12 eV at most, and only a higher one for 25. It found one for 1 of the 2 that had none.", "In 14 random cases with no spin in the narrower cells, VASP's r²SCAN+rVV10 gave the saddles' heights over their two ends within 0.008 eV of this program's on average (1.0% of their mean size), and 0.04 eV at worst."], "search": "The learned potential PET-MAD relaxed 118 starts, and then 64 changes to the lowest. Some were set aside, as two spectators came within bonding distance (30 starts); it bonded to a spectator (22 starts); a spectator rose out of contact with the slab (3 starts); one of the slab's atoms left its site (1 start). Another learned potential relaxed the lowest again. DFT relaxed 5 of the proposed structures.", "reaction": "3 SiH4(g) → SiH3SiHSiH3* + 2.5 H2(g)", "its_energy_eV": {"covered": {"r²SCAN+rVV10": 0.57, "optB88-vdW": 0.24, "RPBE": 1.76, "signs": "agree"}, "clean": {"rev-vdW-DF2": -1.17, "r²SCAN+rVV10": -1.23, "optB88-vdW": -1.2, "RPBE": -0.31}}, "rise_from_the_clean_face_eV": {"r²SCAN+rVV10": 1.8, "optB88-vdW": 1.43, "RPBE": 2.06, "signs": "agree"}, "in_rev-vdW-DF2": {"bonded": "Si to 1 Si", "bonded_on_the_clean_face": "Si to 1 Si", "bonds_to_the_slab_Å": {"Si5–Si(s)": [2.39]}, "own_bonds_Å": {"Si1–H2": 1.49, "Si1–H3": 1.49, "Si1–H4": 1.49, "Si1–Si5": 2.36, "Si5–H6": 1.5, "Si5–Si7": 2.37, "Si7–H8": 1.48, "Si7–H9": 1.49, "Si7–H10": 1.5}, "bader_charge_e": 0.22, "bader_charges_e": {"Si1": 1.98, "Si5": 0.59, "Si7": 2.07}, "work_function_eV": {"the_layer_alone": 5.61, "with_it": 5.44}, "wavenumbers_cm-1": "63 80 86 103 135 150 210 232 257 407 412 444 490 504 546 636 685 823 853 901 912 927 933 2120 2126 2153 2170 2173 2188 2210", "to_the_nearest_spectators_Å": ["H6–O(l) 2.55", "Si7–O(l) 2.88", "H8–O(l) 3.02"], "structure_Å": "Si1 0.00 0.00 3.34; H2 0.57 -1.19 4.03; H3 -0.30 1.06 4.34; H4 1.00 0.50 2.36; Si5 -2.00 -0.65 2.28; H6 -2.84 0.58 2.08; Si7 -2.97 -1.88 4.06; H8 -4.45 -2.00 4.04; H9 -2.31 -3.20 4.24; H10 -2.58 -1.00 5.21; Si(s) -1.47 -1.25 0.03; O(l) -2.28 3.06 2.03; O(l) -3.87 -3.66 1.98; O(l) -6.63 -3.26 2.38"}, "run_times": ["a search for a fragment's layers with the learned potential PET-MAD (132 atoms): 4,384 s on 16 vCPUs (AMD EPYC).", "anneals by molecular dynamics, and relaxations with a learned potential, and not DFT (110 atoms): 133 s on one shared H100.", "relaxations with a learned potential, and not DFT, 2 runs (110 to 120 atoms): 2 s each on one shared H100.", "rev-vdW-DF2 relaxation of a slab in our DFT code, 10 runs (110 to 120 atoms): 96 to 489 s each on 16 vCPUs (AMD EPYC, Intel Xeon).", "rev-vdW-DF2 single point on a slab in our DFT code, with a search for lower electronic states, 5 runs (110 to 120 atoms): 45 to 618 s each on 16 vCPUs (AMD EPYC, Intel Xeon).", "a search for a fragment's poses with the learned potential PET-MAD (100 atoms): 498 s on 16 vCPUs (AMD EPYC).", "a search for a fragment's poses among spectators with the learned potential PET-MAD (120 atoms): 980 s on 16 vCPUs (AMD EPYC).", "r²SCAN+rVV10 single point on a slab in our DFT code, with a search for lower electronic states, 2 runs (110 to 120 atoms): 196 to 364 s each on 16 vCPUs (AMD EPYC, Intel Xeon).", "optB88-vdW single point on a slab in our DFT code, with a search for lower electronic states, 2 runs (110 to 120 atoms): 90 to 102 s each on 16 vCPUs (AMD EPYC).", "RPBE single point on a slab in our DFT code, with a search for lower electronic states, 2 runs (110 to 120 atoms): 42 to 96 s each on 16 vCPUs (AMD EPYC, Intel Xeon).", "rev-vdW-DF2 force constants of an adsorbate by finite differences in our DFT code, 2 runs (120 atoms): 467 to 631 s each on 16 vCPUs (AMD EPYC, Intel Xeon)."]}